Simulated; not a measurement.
{"formula": "Bi2ZnZrO6", "space_group": "R3", "property": "Seebeck coefficient against doping and temperature", "of": {"carriers": "electrons"}, "method": {"name": "Boltzmann equation at a constant relaxation time, on r²SCAN's bands with spin–orbit coupling", "program": "The DFT code and BoltzTraP2 26.3.1", "known_error": "In our only tests with gaps over 1 eV in r²SCAN, on three oxides and TiCoSb, whose gaps reach 2.2 eV, it fell short of all 14 measured coefficients, typically by a third."}, "notes": ["BoltzTraP2 interpolated the bands from 367 k-points that symmetry leaves distinct, and misses further points near the edges by about 1 meV.", "Each mass is that of one parabolic band with as many electrons and the same conductivity or Seebeck coefficient.", "The values without an axis are for grains of all orientations side by side.", "While one sign of carrier conducts, the coefficient depends on how the relaxation time changes with energy, and not on its length. The second set of values has scattering in proportion to the density of states, which in doped crystals missed measurements by more, nearly always falling short, and sometimes had the wrong sign.", "The highest power factor is sought among the dopings of 10¹⁷ to 10²¹ per cm³ that give the coefficient the carriers' own sign, and leave the Fermi level within 0.5 eV of the gap.", "Doping only moves the Fermi level in the static crystal's bands, which is crude at 10²¹ per cm³. Phonon drag and polarons are left out, and whether the crystal can be so doped or so heated isn't calculated.", "The remaining notes are on the crystal's structure and ground state.", "With spin–orbit coupling a gap in r²SCAN is usually too narrow, so it needn't be nearer the real one than the gap without."], "structure": {"cell": {"a": 5.761, "c": 14.417}, "sites": [["Bi", "3a", 0, 0, 0], ["Bi", "3a", 0, 0, 0.4999], ["Zn", "3a", 0, 0, 0.2215], ["Zr", "3a", 0, 0, 0.7154], ["O", "9b", 0.0991, 0.3549, 0.7763], ["O", "9b", 0.0974, 0.7345, 0.2766]], "relaxed_in": "r²SCAN", "starting_structure": "a calculated one from the Alexandria database"}, "values": {"net_doping_per_cm3": [1e+18, 1e+19, 1e+20, 1e+21], "seebeck_coefficient_microvolt_per_K": {"300 K": [-560, -363, -177, -50], "600 K": [-652, -454, -260, -95], "900 K": [-706, -507, -311, -131]}, "seebeck_coefficient_with_scattering_by_density_of_states_microvolt_per_K": {"300 K": [-506, -310, -129, -7], "600 K": [-592, -394, -201, -34], "900 K": [-643, -445, -249, -68]}, "seebeck_coefficient_by_axis_microvolt_per_K": {"a": {"300 K": [-561, -364, -177, -54], "600 K": [-656, -458, -265, -102], "900 K": [-712, -514, -318, -139]}, "c": {"300 K": [-560, -363, -177, -43], "600 K": [-646, -448, -253, -80], "900 K": [-693, -495, -298, -114]}}, "conductivity_over_relaxation_time_1e18_per_ohm_m_s": {"300 K": [0.032, 0.32, 3.0, 23], "600 K": [0.026, 0.26, 2.6, 20], "900 K": [0.021, 0.21, 2.0, 16]}, "conductivity_over_relaxation_time_by_axis_1e18_per_ohm_m_s": {"a": {"300 K": [0.03, 0.3, 2.9, 22], "600 K": [0.025, 0.25, 2.5, 19], "900 K": [0.021, 0.21, 2.0, 17]}, "c": {"300 K": [0.035, 0.35, 3.3, 24], "600 K": [0.029, 0.28, 2.7, 20], "900 K": [0.022, 0.22, 2.1, 16]}}, "fermi_level_above_the_conduction_band_bottom_eV": {"300 K": [-0.11, -0.04, 0.03, 0.18], "600 K": [-0.27, -0.15, -0.02, 0.15], "900 K": [-0.46, -0.29, -0.1, 0.12]}, "conductivity_mass_in_electron_masses": {"300 K": [0.89, 0.89, 0.93, 1.2], "600 K": [1.1, 1.1, 1.1, 1.4], "900 K": [1.3, 1.3, 1.4, 1.7]}, "seebeck_mass_in_electron_masses": {"300 K": [1.7, 1.7, 1.7, 1.7], "600 K": [1.7, 1.7, 1.7, 1.7], "900 K": [1.7, 1.7, 1.7, 1.7]}, "highest_power_factor_over_relaxation_time_1e10_W_per_m_K2_s": {"300 K": 9.8, "600 K": 22, "900 K": 30}, "doping_at_that_power_factor_per_cm3": {"300 K": 2e+20, "600 K": 4e+20, "900 K": 5e+20}, "seebeck_coefficient_at_that_power_factor_microvolt_per_K": {"300 K": -137, "600 K": -160, "900 K": -176}, "gap_of_these_bands_eV": 3.03}, "ground_state": {"method": "r²SCAN", "program": "dft", "energy_above_hull_meV_per_atom": 74, "magnetic_order": "none"}, "notes_on_the_results": {"notes": ["The bands have a gap of 3.03 eV, against a gap of 3.47 eV without spin–orbit coupling.", "Within 0.3 eV of their bottom, the conduction bands have minima at a point near k = (0.54, −0.43, 1.04) (6 valleys, in one spin–orbit branch). Here k is in the reciprocal axes of the conventional cell. Valleys with a barrier of under 15 meV between them count as one. Where the coupling parts the spins, a valley that is named for a point may lie beside it.", "The remaining notes are on the crystal's structure and ground state.", "Without spin–orbit coupling, a wide gap in r²SCAN of an oxide of Bi is typically within about 10% of the measured edge of absorption."]}, "run_times": {"this_property": ["r²SCAN+SOC single point with band energies, 3 runs (10 atoms, 4×4×4 k-mesh): from 14 s (bands at 60 k-points) to 57 s (bands at 304 k-points) on 16 vCPUs (Intel Xeon), summing to 86 s.", "BoltzTraP2, band interpolation and Boltzmann transport (10 atoms, 16 bands, 367 irreducible k-points): 5 s on 4 vCPUs (AMD EPYC).", "BoltzTraP2, band interpolation and search for valleys (10 atoms, 16 bands, 367 irreducible k-points): 3 s on 4 vCPUs (AMD EPYC).", "Together these used 23 vCPU-minutes."]}}